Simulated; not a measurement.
{"formula": "Ag2MgP2S6", "space_group": "C2/c", "property": "Seebeck coefficient against doping and temperature", "of": {"carriers": "holes"}, "method": {"name": "Boltzmann equation at a constant relaxation time, on r²SCAN's bands with spin–orbit coupling and without rVV10", "program": "The DFT code and BoltzTraP2 26.3.1", "known_error": "In our only tests with gaps over 1 eV in r²SCAN, on three oxides and TiCoSb, whose gaps reach 2.2 eV, it fell short of all 14 measured coefficients, typically by a third. Our checks add no k-points between the lines that a note describes, so a value can occasionally be off by several times what they show, above all where many bands cross near an edge, as in a supercell."}, "notes": ["Each mass is that of one parabolic band with as many holes and the same conductivity or Seebeck coefficient.", "The values without an axis are for grains of all orientations side by side. In so low a symmetry the axes are the conductivity's principal ones, which are found anew at each doping and temperature.", "While one sign of carrier conducts, the coefficient depends on how the relaxation time changes with energy, and not on its length. The second set of values has scattering in proportion to the density of states, which in doped crystals missed measurements by more, nearly always falling short, and sometimes had the wrong sign.", "Doping only moves the Fermi level in the static crystal's bands, which is crude at 10²¹ per cm³. Phonon drag and polarons are left out, and whether the crystal can be so doped or so heated isn't calculated.", "The remaining notes are on the crystal's structure and ground state.", "r²SCAN+rVV10 puts Cu's and Ag's filled d levels too high, so such a compound's gap is typically 0.6 to 1.1 eV too narrow, and can close."], "caution": "Some of these results are doubtful; see the notes after them.", "structure": {"cell": {"a": 6.327, "b": 10.947, "c": 13.342, "beta": 98.81}, "sites": [["Ag", "8f", 0.0412, 0.0821, 0.3651], ["Mg", "4e", 0, 0.4176, 0.25], ["P", "8f", 0.0302, 0.2507, 0.835], ["S", "8f", 0.0648, 0.4168, 0.6198], ["S", "8f", 0.1483, 0.1125, 0.618], ["S", "8f", 0.1508, 0.2768, 0.1226]], "relaxed_in": "r²SCAN+rVV10", "starting_structure": "a calculated one from the Alexandria database"}, "values": {"net_doping_per_cm3": [1e+18, 1e+19, 1e+20, 1e+21], "seebeck_coefficient_microvolt_per_K": {"300 K": [623, 426, 239, 100], "600 K": [735, 537, 342, 162], "900 K": [785, 587, 390, 198]}, "seebeck_coefficient_with_scattering_by_density_of_states_microvolt_per_K": {"300 K": [543, 346, 163, 47], "600 K": [655, 457, 264, 99], "900 K": [718, 520, 324, 141]}, "seebeck_coefficient_by_axis_microvolt_per_K": {"best conducting": {"300 K": [617, 420, 233, 98], "600 K": [730, 532, 337, 160], "900 K": [782, 583, 386, 195]}, "second": {"300 K": [642, 445, 256, 104], "600 K": [743, 545, 349, 164], "900 K": [788, 590, 392, 198]}, "third": {"300 K": [564, 367, 183, 94], "600 K": [716, 518, 328, 181], "900 K": [798, 600, 404, 225]}}, "conductivity_over_relaxation_time_1e18_per_ohm_m_s": {"300 K": [0.018, 0.18, 1.7, 15], "600 K": [0.015, 0.15, 1.4, 13], "900 K": [0.012, 0.12, 1.2, 11]}, "conductivity_over_relaxation_time_by_axis_1e18_per_ohm_m_s": {"best conducting": {"300 K": [0.03, 0.29, 2.8, 22], "600 K": [0.022, 0.22, 2.2, 19], "900 K": [0.018, 0.18, 1.8, 16]}, "second": {"300 K": [0.021, 0.21, 2.1, 20], "600 K": [0.019, 0.19, 1.9, 18], "900 K": [0.016, 0.16, 1.6, 15]}, "third": {"300 K": [0.0039, 0.039, 0.32, 1.6], "600 K": [0.0022, 0.022, 0.21, 1.7], "900 K": [0.0018, 0.018, 0.18, 1.6]}}, "fermi_level_below_the_valence_band_top_eV": {"300 K": [-0.12, -0.06, 0.01, 0.11], "600 K": [-0.31, -0.19, -0.07, 0.08], "900 K": [-0.52, -0.35, -0.16, 0.03]}, "conductivity_mass_in_electron_masses": {"300 K": [1.5, 1.5, 1.6, 1.9], "600 K": [1.9, 1.9, 2.0, 2.2], "900 K": [2.4, 2.4, 2.4, 2.6]}, "seebeck_mass_in_electron_masses": {"300 K": [2.7, 2.7, 2.9, 3.6], "600 K": [3.3, 3.3, 3.3, 3.4], "900 K": [3.2, 3.2, 3.2, 3.1]}, "highest_power_factor_over_relaxation_time_1e10_W_per_m_K2_s": {"300 K": 15, "600 K": 34, "900 K": 43}, "doping_at_that_power_factor_per_cm3": {"300 K": 8e+20, "600 K": 1e+21, "900 K": 1e+21}, "seebeck_coefficient_at_that_power_factor_microvolt_per_K": {"300 K": 110, "600 K": 162, "900 K": 198}, "gap_of_these_bands_eV": 2.92}, "ground_state": {"method": "r²SCAN+rVV10", "program": "dft", "energy_above_hull_meV_per_atom": 0, "magnetic_order": "none"}, "notes_on_the_results": {"notes": ["The bands have a gap of 2.92 eV, against a gap of 2.93 eV without spin–orbit coupling.", "The sums count the calculated bands' states within 1.2 eV of the band edges, with BoltzTraP2's limit on the Fermi function's argument (fd._FD_XMAX) set to 60. For the second set, our script finds the mean squared velocity at each energy in bins of 0.005 meV, on up to eight randomly shifted k-meshes.", "BoltzTraP2 interpolated the bands from 344 k-points that symmetry leaves distinct, and misses further points near the edges by about 2 meV. The crystal's lattice planes lie up to 13.2 Å apart, so each k-point near a band edge was put on a line of 12 across the zone, at right angles to those planes. As a check, the sums were repeated with lines of half as many, and with a Fourier series that is smoother from one line to the next, each time with other random shifts. That changes the given tables of Seebeck coefficients and conductivities by 5% or less, with a coefficient's size taken as at least 86 μV/K and at most 500.", "The highest power factor is sought among the dopings of 10¹⁷ to 10²¹ per cm³ that give the coefficient the carriers' own sign, and leave the Fermi level within 0.5 eV of the gap. At 600 and 900 K it is still rising at one of those limits."]}, "run_times": {"this_property": ["r²SCAN single point (22 atoms, 32 k-points): 13 s on 4 vCPUs (AMD EPYC).", "r²SCAN single point (22 atoms, 108 k-points): 11 s on 16 vCPUs (AMD EPYC).", "r²SCAN single point with band energies, 2 runs (22 atoms, 32 k-points): 10 s (bands at 31 k-points) and 16 s (bands at 82 k-points) on 16 vCPUs (AMD EPYC).", "r²SCAN+SOC single point with band energies, 3 runs (22 atoms, 32 k-points): from 36 s (bands at 22 k-points) to 2.5 min (bands at 122 k-points) on 16 vCPUs (Intel Xeon), summing to 4.1 min.", "r²SCAN+SOC single point with band energies, 2 runs (22 atoms, 32 k-points, bands at 104 k-points): 3.7 to 4.4 min each on 16 vCPUs (Intel Xeon).", "BoltzTraP2, band interpolation and Boltzmann transport, 3 runs (22 atoms, 23 bands): from 20 s to 24 s (both of those: 344 irreducible k-points) on 4 vCPUs (AMD EPYC), summing to 66 s.", "Together these used 3.5 vCPU-hours."]}}